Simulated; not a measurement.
{"formula": "UPdGa5", "space_group": "P4/mmm", "property": "relaxed structure and formation energy", "method": {"name": "r²SCAN", "program": "dft", "known_error": "On compounds of Pa to Cm in our tests, with or without rVV10, it missed over 50 measured formation enthalpies by 0.07 to 0.08 eV per atom and 147 volumes by 2.2% on average."}, "notes": ["A learned potential took the relaxation's first steps, and DFT finished it. No distortion of lower symmetry was looked for, except any that an order of spins or orbitals brings, so the crystal may be unstable against one.", "The values with spin–orbit coupling rest on a further run, with no atom moved and the spins started along c. All the others leave it out. With Pa to Cm we haven't tested the coupling's effect on the formation energy, which can differ much between functionals.", "The hull is built from a list of measured and predicted phases of these elements, in the same method. Most of those were relaxed by a learned potential and then loosely by DFT, which in a few left the potential's cell as it was.", "In our tests the cohesive energies of 22 transition metals missed by 0.4 eV per atom on average, and a compound carries its elements' errors in proportion.", "In our tests the cohesive energies of Th to Cm missed by up to 1 eV per atom.", "The states at the Fermi level are averaged over about 0.1 eV.", "A label such as Ga1 counts that element's sites, in the structure's order.", "Our list of phases has no other structure of this formula, so none was compared.", "A partly filled 5f shell has several states in r²SCAN, and a calculation can end in one that is up to 0.1 eV per atom above the lowest, with another gap and another ranking of the magnetic orders. In our tests, r²SCAN's volumes for metals with moments on uranium ran from 4% too small to 7% too large.", "The moments on uranium are the spins alone, without the orbital moment, which opposes the spin and is usually as large or larger. The real moments on uranium, and their order, may be quite different, and in many such metals they vanish.", "Uranium has no stable isotope, so this crystal is radioactive.", "DFT can miss strong correlation in the 5f bands of uranium, so the real states at the Fermi level may be quite different.", "r²SCAN can give a metal moments that are too large, or that the real one lacks, and can choose the wrong order."], "structure": {"cell": {"a": 4.319, "c": 6.894}, "sites": [["U", "1a", 0, 0, 0], ["Pd", "1b", 0, 0, 0.5], ["Ga", "1c", 0.5, 0.5, 0], ["Ga", "4i", 0, 0.5, 0.2975]], "relaxed_in": "r²SCAN", "before_relaxation": {"source": "a calculated one from the Open Quantum Materials Database", "space_group": "P4/mmm", "cell": {"a": 4.335, "c": 6.896}, "sites": [["U", "1a", 0, 0, 0], ["Pd", "1b", 0, 0, 0.5], ["Ga", "1c", 0.5, 0.5, 0], ["Ga", "4i", 0, 0.5, 0.2935]]}}, "values": {"formation_energy_eV_per_atom": -0.461, "energy_above_hull_meV_per_atom": 0, "cohesive_energy_eV_per_atom": 3.85, "band_gap_eV": 0.0, "states_at_fermi_level_per_eV_per_atom": 0.42, "unenhanced_sommerfeld_coefficient_mJ_per_K2_per_mol_of_atoms": 1.0, "density_g_per_cm3": 8.95, "volume_Å3_per_atom": 18.37, "magnetic_order": "antiferromagnetic", "kind_of_order_is_decided_in_this_method": true, "net_moment_μB_per_formula_unit": 0.0, "formation_energy_with_spin_orbit_eV_per_atom": -0.459, "band_gap_with_spin_orbit_eV": 0.0, "states_at_fermi_level_with_spin_orbit_per_eV_per_atom": 0.43, "dimensions_of_bonding": 3, "is_polar": false, "nearest_neighbours_Å": {"Pd–Ga": 2.57, "Ga–Ga": 2.79, "U–Ga": 2.98}, "neighbours": {"U": "12 Ga (8 at 2.98 and 4 at 3.05 Å) and 2 Pd at 3.45 Å", "Pd": "8 Ga at 2.57 Å and 2 U at 3.45 Å", "Ga1": "8 Ga at 2.98 Å and 4 U at 3.05 Å [cuboctahedron]", "Ga2": "2 Pd at 2.57 Å, 7 Ga (1 at 2.79, 2 at 2.98 and 4 at 3.05 Å) and 2 U at 2.98 Å"}, "lowest_mixture_of_other_formulas": [{"formula": "U2PdGa8", "space_group": "P4/mmm", "share_of_atoms": 0.786, "formation_energy_eV_per_atom": -0.439, "structure_is_from": "Alexandria"}, {"formula": "Pd3Ga7", "space_group": "Im-3m", "share_of_atoms": 0.143, "formation_energy_eV_per_atom": -0.418, "structure_is_from": "the Materials Project"}, {"formula": "Pd2Ga3", "space_group": "P-3m1", "share_of_atoms": 0.071, "formation_energy_eV_per_atom": -0.538, "structure_is_by_analogy": true}], "energy_above_that_mixture_meV_per_atom": -18}, "notes_on_the_results": {"notes": ["The formation energy is relative to α-U, fcc Pd (ferromagnetic in r²SCAN, unlike the real metal; the moments lower it by about 10 meV per atom) and α-Ga.", "The relaxed crystal is itself among the listed phases, one built by analogy."]}, "run_times": {"relaxation_and_ground_state": ["r²SCAN single point, 10 runs: from 15 s (7 atoms, 384 k-points, light settings) to 71 s (14 atoms, 192 k-points, spin-polarised, light settings) on 4 vCPUs (AMD EPYC), summing to 6.8 min.", "r²SCAN single point, 3 runs (14 atoms, spin-polarised): from 24 s (192 k-points, light settings) to 41 s (392 k-points) on 16 vCPUs (AMD EPYC), summing to 95 s.", "r²SCAN relaxation, 2 runs (spin-polarised): 36 s (7 atoms, 294 k-points, 4 steps) and 86 s (14 atoms, 147 k-points, 5 steps) on 16 vCPUs (AMD EPYC).", "r²SCAN single point with band energies (14 atoms, 392 k-points, bands at 99 k-points, spin-polarised): 63 s on 16 vCPUs (AMD EPYC).", "r²SCAN single point with density of states (14 atoms, 75 k-points, 600-point k-mesh for the density of states, spin-polarised): 33 s on 16 vCPUs (AMD EPYC).", "r²SCAN+SOC single point with density of states (14 atoms, 75 k-points, 600-point k-mesh for the density of states): 3.1 min on 16 vCPUs (AMD EPYC).", "Together these used 2.7 vCPU-hours."]}}